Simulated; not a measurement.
{"formula": "GdReH9", "space_group": "P6_3/mmc", "property": "relaxed structure and formation energy", "method": {"name": "r²SCAN", "program": "dft", "known_error": "On compounds other than oxides and halides in our tests, it missed measured formation enthalpies by 0.06 eV per atom and volumes by 1.6% on average. Its competing phases and elements may have used any of our builds. Put on one zero, their energies agreed within 0.13 meV per atom in nine of ten, but about one magnetic run in fifty ended in another state."}, "notes": ["A learned potential took the relaxation's first steps, and DFT finished it. No distortion of lower symmetry was looked for, except any that an order of spins or orbitals brings, so the crystal may be unstable against one.", "The values with spin–orbit coupling rest on a further run, with no atom moved and the spins started along c. All the others leave it out.", "The hull is built from a list of measured and predicted phases of these elements, in the same method. Most of those were relaxed by a learned potential and then loosely by DFT, which in a few left the potential's cell as it was.", "In our tests the cohesive energies of 22 transition metals missed by 0.4 eV per atom on average, and a compound carries its elements' errors in proportion.", "The formation energy leaves out zero-point energy, which matters with so much hydrogen.", "A label such as H1 counts that element's sites, in the structure's order.", "The formation energy is relative to ferromagnetic hcp Gd, hcp Re and H₂ molecules.", "Our list of phases has no other structure of this formula, so none was compared.", "Its gap is called direct or indirect in the zone of the magnetic cell, which is twice as large as the crystal's primitive cell and folds its bands.", "Its two gaps alone don't show whether spin–orbit coupling has inverted the bands.", "r²SCAN can choose the wrong magnetic order, or give one to a crystal that really has none."], "caution": "Some of these results are doubtful; see the notes after them.", "values": {"formation_energy_eV_per_atom": -0.198, "energy_above_hull_meV_per_atom": 47, "cohesive_energy_eV_per_atom": 3.16, "band_gap_eV": 0.18, "gap_is_direct": false, "least_direct_gap_eV": 0.3, "density_g_per_cm3": 6.83, "volume_Å3_per_atom": 7.79, "magnetic_order": "antiferromagnetic", "kind_of_order_is_decided_in_this_method": true, "net_moment_μB_per_formula_unit": 0.0, "formation_energy_with_spin_orbit_eV_per_atom": -0.19, "band_gap_with_spin_orbit_eV": 0.09, "dimensions_of_bonding": 3, "is_polar": false, "nearest_neighbours_Å": {"Re–H": 1.7, "Gd–H": 2.39}, "neighbours": {"Gd": "18 H (6 at 2.39 and 12 at 2.59 Å)", "Re": "9 H (3 at 1.70 and 6 at 1.71 Å) [ReH₉ tricapped trigonal prism]", "H1": "1 Re at 1.70 Å and 2 Gd at 2.39 Å", "H2": "1 Re at 1.71 Å and 2 Gd at 2.59 Å"}, "shortest_distances_of_other_pairs_Å": {"Gd–Re": 3.5}, "lowest_mixture_of_other_formulas": [{"formula": "H2", "share_of_atoms": 0.545}, {"formula": "GdH3", "space_group": "P-3c1", "share_of_atoms": 0.364, "formation_energy_eV_per_atom": -0.674, "structure_is_from": "the Materials Project"}, {"formula": "Re", "share_of_atoms": 0.091}], "energy_above_that_mixture_meV_per_atom": 47}, "structure": {"cell": {"a": 4.821, "c": 8.51}, "sites": [["Gd", "2a", 0, 0, 0], ["Re", "2c", "1/3", "2/3", 0.25], ["H", "6h", 0.13, 0.26, 0.25], ["H", "12k", 0.4784, 0.9568, 0.1085]], "relaxed_in": "r²SCAN", "before_relaxation": {"source": "a guess, made by putting other elements into another crystal's structure, and relaxing or resizing it with learned potentials", "space_group": "P6_3/mmc", "cell": {"a": 4.751, "c": 8.838}, "sites": [["Gd", "2a", 0, 0, 0], ["Re", "2c", "1/3", "2/3", 0.25], ["H", "6h", 0.1296, 0.2592, 0.25], ["H", "12k", 0.4813, 0.9626, 0.1122]]}}, "notes_on_the_results": {"notes": ["Through its 18 H, Gd shares faces with 2 Gd and 6 Re, and edges with 6 Gd. Through its 9 H, Re shares faces with 6 Gd.", "The relaxed crystal is itself among the listed phases, one built by analogy with a form of BaReH₉.", "In its magnetic order, a distortion strains the crystal by up to 0.5% and shifts atoms by up to 0.07 Å, which is averaged out in the structure that is given. Before that averaging, Gd has 18 H at 2.38 to 2.61 Å.", "In r²SCAN, a gap as narrow as this crystal's is often half the real one, or less."]}, "run_times": {"relaxation_and_ground_state": ["The learned potential PET-OMat, first guess at the structure, which DFT may not use (22 atoms): 8 s on 4 vCPUs (AMD EPYC).", "r²SCAN single point, 2 runs (22 atoms, spin-polarised): 7 s (75 k-points) and 12 s (256 k-points, light settings) on 4 vCPUs (AMD EPYC).", "r²SCAN single point, 8 runs (spin-polarised): from 6 s (22 atoms, 256 k-points, light settings) to 26 s (22 atoms, 726 k-points) on 16 vCPUs, summing to 2.3 min.", "r²SCAN relaxation, 2 runs (spin-polarised): 12 s (22 atoms, 320 k-points, 6 steps) and 39 s (44 atoms, 128 k-points, 7 steps) on 16 vCPUs (AMD EPYC).", "r²SCAN single point with band energies, 4 runs (44 atoms, spin-polarised): from 11 s (45 k-points, bands at 15 k-points) to 26 s (128 k-points, bands at 102 k-points) on 16 vCPUs (AMD EPYC), summing to 76 s.", "r²SCAN+SOC single point with band energies, 2 runs (44 atoms, 45 k-points): 32 s (bands at 15 k-points) and 40 s (with a search for the band edges over many further k-points) on 16 vCPUs (AMD EPYC).", "Together these used 92 vCPU-minutes."]}}